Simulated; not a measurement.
{"material": "amorphous SiO₂/largely crystalline HfO₂ with an oxide layer of 75% Ac and 25% Eu", "family": "dipole layers between amorphous silica and largely crystalline hafnia", "design": {"dopant": "Eu", "codopant": "Ac", "share": 75}, "added_cations_1e14_per_cm2": {"Ac": 5.44, "Eu": 1.81}, "method": "Learned potentials made this structure. NEP89 quenched the two films, and PET-MAD relaxed them, and then, with every mass set to 25 u, melted the middle of the stack at 5000 K, held it at 3200 K for 4.5 ps, cooled it to 1400 K in 9 ps and then to 100 K, and relaxed it. r²SCAN in VASP at 420 eV (PAW, Γ point, dipole correction) then relaxed it for up to 12 steps, towards 0.12 eV/Å. Atoms tagged 0 stayed where the potentials put them, and those tagged 2 moved as one body. A threshold shift is the vacuum step of a blank, which is the same stack with a layer of HfO₂, less this stack's. The learned potential is poor for open 4f shells, so it melted Y in place of Eu, and only the DFT relaxation tells the two apart. There Eu is trivalent, with its 4f electrons held in the core, so their levels are left out of the gap. Our DFT code has no PAW file of Eu, Gd or Yb with 4f in the core, so VASP calculated these cells. The undoped ones are our DFT code's.", "check_against_measurements": "This method missed its check: for six elements, differences between mean shifts were 0.32 V off, where 0.25 was allowed and predicting no change gives 0.44. That supports a large change's direction, and not its size. The other quantities are unchecked. No measured shift was compared for Ac. No measured shift was compared for Eu.", "limits": "There is no silicon channel, gate metal or fixed charge, and the layer was put at the interface by hand. The potentials have no explicit long-range electrostatics. PET-MAD's energies favour large dipoles more than r²SCAN's do, so it probably exaggerates differences between layers. The slab's free faces can set its gap. The melt's height is fixed by an assumed volume for each oxide, which the added thickness mostly repeats.", "note": "This is one small glass. Its step scatters from glass to glass by 0.6 to 1.2 V, depending on the layer, so only the mean of many is a prediction. A state's shares are of its weight inside VASP's PAW spheres, and another division would give other shares.", "zero_of_the_shifts": "The blank only adds HfO₂ to HfO₂, which should shift nothing, yet its vacuum step lies 0.26 ± 0.05 V from that of the stack with no layer, for an unknown cause. So the zero of these shifts is unsure by about that much, and those from the blank were mostly more negative than the measured ones.", "threshold_shift_of_all_cells_V": {"mean": -0.591, "standard_error": 0.068, "cells": 127, "mean_from_the_stack_with_no_layer": -0.326}, "r2SCAN": {"vacuum_step_hafnia_less_silica_eV": -1.107, "slab_gap_eV": 4.206, "highest_filled_state_shares": {"Si": 0.0, "O": 0.94, "Hf": 0.06, "Eu": 0.0, "Ac": 0.0}, "lowest_empty_state_shares": {"Si": 0.01, "O": 0.22, "Hf": 0.33, "Eu": 0.27, "Ac": 0.17}, "threshold_shift_V": -0.373, "largest_force_left_eV_per_angstrom": 1.06, "dopants": {"Ac": {"effective_coordination_number": 5.47, "oxygen_bond_angstrom": 2.509, "share_of_its_oxygens_on_Si": 0.5, "share_of_its_oxygens_on_Hf": 0.57}, "Eu": {"effective_coordination_number": 5.55, "oxygen_bond_angstrom": 2.326, "share_of_its_oxygens_on_Si": 0.45, "share_of_its_oxygens_on_Hf": 0.73}}, "Si_O_Si_bridges": 41, "oxygens_on_one_Si": 14, "O_O_bonds": 0}, "structure_from_the_learned_potentials": {"cell_angstrom": [10.5, 10.5, 30.0], "elements": "Si O Si O O O O O O Si O O Si O O O Si O O O Si O O O Si O O O O O Si O Si Si Si Si Si Si O O O O O Si Si O O O Si O O Si O Si Si O O Si O Si O O O O Si O O O O O Si O O Hf O O O O O O O O Hf Hf O Hf O O Hf O O O O O O O O O Hf Hf Hf Hf Hf Hf Hf O Hf O O O O O Hf Hf Hf Hf O O O Hf O O O Hf O O O Hf O O O O O Hf Hf O O O O Hf O Hf O O Eu O Ac O Ac Eu Ac O Ac O Ac O O Ac O O O O O O", "tags": "00101001100001000111111100000101000011100011011011010110011001000110111021122122111211212121211222121211122111121121221122221122221212211212122111111111111111111111", "positions_angstrom": [[4.132, 8.754, 6.01], [2.688, 8.373, 5.309], [9.072, 10.316, 12.704], [7.721, 10.191, 6.372], [8.684, 7.885, 14.813], [3.812, 10.216, 6.618], [1.936, 1.716, 6.129], [4.727, 3.781, 10.86], [2.888, 2.945, 18.71], [5.612, 3.394, 6.722], [0.353, 2.418, 8.219], [10.269, 0.332, 6.725], [8.254, 7.881, 8.546], [9.641, 3.054, 10.34], [8.756, 3.938, 7.981], [3.432, 5.638, 8.429], [9.342, 2.672, 8.812], [2.805, 1.995, 10.901], [3.615, 7.616, 10.014], [5.219, 1.419, 9.876], [4.216, 8.67, 11.034], [7.172, 2.966, 10.664], [9.009, 3.503, 12.728], [1.382, 6.298, 10.006], [0.407, 1.832, 6.68], [3.043, 1.366, 8.398], [9.001, 9.326, 8.529], [4.945, 4.82, 6.299], [0.233, 7.231, 5.63], [8.274, 9.081, 12.06], [9.237, 6.753, 6.069], [5.836, 8.518, 11.106], [8.638, 3.799, 6.354], [2.546, 6.866, 9.054], [3.883, 5.871, 6.874], [1.753, 7.31, 6.156], [7.315, 7.96, 11.431], [9.552, 4.353, 15.203], [3.623, 10.057, 10.466], [9.83, 2.774, 5.853], [2.514, 5.866, 5.978], [5.71, 3.415, 8.327], [0.15, 9.97, 12.97], [3.606, 3.088, 11.842], [7.04, 8.724, 6.153], [0.515, 4.274, 14.575], [5.929, 8.946, 14.265], [8.46, 1.379, 8.334], [5.745, 2.952, 9.887], [8.773, 1.038, 11.663], [4.424, 7.41, 6.899], [8.6, 6.738, 13.671], [5.634, 8.903, 5.348], [4.366, 8.901, 14.062], [8.524, 2.625, 11.509], [9.16, 6.843, 7.692], [8.917, 5.226, 5.641], [3.638, 1.047, 9.869], [7.976, 7.382, 10.058], [3.354, 1.25, 6.83], [6.888, 8.104, 7.674], [7.409, 6.767, 12.562], [7.098, 3.296, 6.057], [4.581, 2.198, 6.318], [8.854, 0.055, 7.484], [4.386, 2.186, 12.975], [5.496, 1.625, 15.279], [1.863, 7.658, 7.776], [8.369, 5.378, 14.655], [3.729, 8.463, 12.597], [4.124, 1.497, 14.43], [8.114, 7.74, 5.406], [9.08, 1.596, 24.637], [6.711, 1.824, 19.407], [8.249, 3.442, 19.217], [6.271, 1.594, 24.687], [9.081, 5.098, 24.635], [8.263, 6.845, 19.01], [1.341, 3.345, 22.876], [3.837, 8.595, 24.638], [7.275, 2.044, 17.393], [8.067, 5.167, 21.04], [6.935, 5.18, 19.293], [10.376, 10.343, 24.264], [10.415, 1.657, 20.793], [3.845, 3.173, 20.489], [3.832, 1.601, 24.633], [2.849, 4.823, 20.982], [7.709, 1.596, 23.164], [7.823, 1.572, 21.037], [3.872, 6.844, 22.678], [0.764, 10.047, 15.906], [9.087, 8.597, 24.638], [2.053, 10.354, 18.872], [2.864, 2.238, 15.113], [3.828, 5.099, 24.639], [6.27, 5.094, 24.688], [3.866, 3.352, 22.678], [4.954, 6.583, 16.392], [5.126, 6.845, 24.264], [6.642, 8.44, 19.235], [2.46, 5.096, 23.162], [9.69, 3.734, 20.697], [9.455, 7.071, 20.642], [1.256, 1.712, 19.209], [6.592, 3.346, 22.874], [10.378, 6.845, 24.26], [0.13, 5.51, 20.586], [7.903, 8.616, 20.996], [5.603, 3.7, 19.601], [9.877, 0.787, 18.516], [9.118, 3.344, 22.68], [0.263, 9.356, 17.741], [9.365, 2.726, 17.568], [7.708, 5.096, 23.164], [3.503, 10.28, 20.436], [9.12, 10.344, 22.68], [1.022, 5.096, 24.685], [6.32, 7.98, 17.216], [9.114, 0.007, 20.48], [1.021, 1.594, 24.691], [6.278, 8.597, 24.69], [6.595, 10.344, 22.872], [5.121, 3.346, 24.262], [4.745, 4.791, 15.544], [0.692, 2.245, 16.82], [6.596, 6.847, 22.877], [5.128, 10.344, 24.262], [1.345, 10.346, 22.876], [3.871, 10.342, 22.681], [2.505, 8.707, 21.094], [9.121, 6.847, 22.678], [5.728, 6.64, 19.815], [2.464, 8.597, 23.164], [2.457, 1.596, 23.165], [2.527, 1.614, 20.959], [3.747, 7.802, 15.136], [1.347, 6.847, 22.87], [3.543, 6.189, 17.599], [10.372, 3.344, 24.264], [0.488, 7.522, 16.882], [7.713, 8.596, 23.165], [1.028, 8.594, 24.687], [4.786, 9.062, 19.527], [6.51, 3.511, 15.795], [0.23, 3.461, 18.956], [2.34, 4.109, 16.588], [4.956, 1.298, 20.178], [0.516, 4.922, 11.596], [8.723, 6.882, 16.845], [3.29, 6.838, 19.963], [10.087, 6.654, 13.046], [1.02, 8.178, 14.525], [9.705, 4.777, 16.796], [7.211, 10.126, 15.88], [10.274, 8.796, 19.861], [3.683, 10.395, 14.314], [0.534, 1.51, 14.499], [7.353, 10.382, 19.172], [8.609, 0.362, 14.156], [2.528, 4.085, 12.442], [6.768, 5.294, 17.226], [8.817, 2.904, 15.467], [8.863, 9.043, 17.329]]}, "structure_after_r2SCAN": {"cell_angstrom": [10.5, 10.5, 30.0], "elements": "Si O Si O O O O O O Si O O Si O O O Si O O O Si O O O Si O O O O O Si O Si Si Si Si Si Si O O O O O Si Si O O O Si O O Si O Si Si O O Si O Si O O O O Si O O O O O Si O O Hf O O O O O O O O Hf Hf O Hf O O Hf O O O O O O O O O Hf Hf Hf Hf Hf Hf Hf O Hf O O O O O Hf Hf Hf Hf O O O Hf O O O Hf O O O Hf O O O O O Hf Hf O O O O Hf O Hf O O Eu O Ac O Ac Eu Ac O Ac O Ac O O Ac O O O O O O", "tags": "00101001100001000111111100000101000011100011011011010110011001000110111021122122111211212121211222121211122111121121221122221122221212211212122111111111111111111111", "positions_angstrom": [[4.132, 8.754, 6.01], [2.688, 8.373, 5.309], [8.56, 10.508, 12.799], [7.721, 10.191, 6.372], [8.206, 8.037, 14.845], [3.812, 10.216, 6.618], [1.936, 1.716, 6.129], [4.518, 3.966, 10.779], [1.896, 3.619, 18.872], [5.612, 3.394, 6.722], [0.353, 2.418, 8.219], [10.269, 0.332, 6.725], [8.254, 7.881, 8.546], [9.502, 3.071, 10.349], [8.756, 3.938, 7.981], [3.432, 5.638, 8.429], [9.342, 2.672, 8.812], [2.635, 2.147, 10.832], [3.57, 7.679, 9.988], [5.107, 1.559, 10.013], [4.05, 8.795, 11.004], [7.007, 3.249, 10.732], [8.932, 3.498, 12.759], [1.326, 6.356, 9.963], [0.407, 1.832, 6.68], [3.043, 1.366, 8.398], [9.001, 9.326, 8.529], [4.945, 4.82, 6.299], [0.233, 7.231, 5.63], [8.018, 9.199, 12.063], [9.237, 6.753, 6.069], [5.668, 8.708, 11.014], [8.638, 3.799, 6.354], [2.546, 6.866, 9.054], [3.883, 5.871, 6.874], [1.753, 7.31, 6.156], [7.103, 8.098, 11.356], [8.879, 4.722, 15.336], [3.437, 10.161, 10.436], [9.83, 2.774, 5.853], [2.514, 5.866, 5.978], [5.71, 3.415, 8.327], [-0.38, 10.294, 13.235], [3.312, 3.346, 11.726], [7.04, 8.724, 6.153], [-0.091, 4.698, 14.874], [5.266, 8.817, 14.657], [8.46, 1.379, 8.334], [5.609, 3.102, 9.923], [8.352, 1.147, 11.644], [4.424, 7.41, 6.899], [8.151, 6.925, 13.663], [5.634, 8.903, 5.348], [3.782, 9.125, 14.064], [8.337, 2.737, 11.502], [9.16, 6.843, 7.692], [8.917, 5.226, 5.641], [3.532, 1.161, 9.913], [7.884, 7.46, 10.062], [3.354, 1.25, 6.83], [6.888, 8.104, 7.674], [7.025, 6.935, 12.485], [7.098, 3.296, 6.057], [4.581, 2.198, 6.318], [8.854, 0.055, 7.484], [4.002, 2.575, 12.998], [4.759, 2.158, 15.402], [1.863, 7.658, 7.776], [7.709, 5.532, 14.498], [3.498, 8.645, 12.536], [3.523, 1.875, 14.385], [8.114, 7.74, 5.406], [7.946, 2.298, 24.723], [5.667, 2.485, 19.455], [7.211, 4.112, 19.281], [5.137, 2.295, 24.773], [7.947, 5.8, 24.721], [7.179, 7.538, 19.151], [0.207, 4.047, 22.962], [2.702, 9.296, 24.724], [6.363, 2.708, 17.464], [6.926, 5.831, 21.136], [5.876, 5.847, 19.359], [9.241, 11.045, 24.35], [9.337, 2.323, 20.934], [2.833, 3.856, 20.611], [2.697, 2.303, 24.719], [1.849, 5.535, 21.06], [6.574, 2.297, 23.25], [6.722, 2.27, 21.118], [2.738, 7.546, 22.764], [0.081, 10.501, 16.152], [7.953, 9.298, 24.724], [1.028, 11.042, 19.044], [2.151, 2.496, 14.976], [2.694, 5.8, 24.725], [5.136, 5.796, 24.775], [2.732, 4.053, 22.764], [4.175, 7.187, 16.389], [3.991, 7.547, 24.35], [5.53, 9.098, 19.376], [1.326, 5.798, 23.248], [8.574, 4.39, 20.797], [8.347, 7.767, 20.764], [0.256, 2.413, 19.328], [5.457, 4.047, 22.961], [9.244, 7.547, 24.346], [-1.016, 6.186, 20.713], [6.79, 9.295, 21.12], [4.568, 4.356, 19.653], [8.856, 1.431, 18.681], [7.983, 4.046, 22.767], [-0.637, 10.017, 17.925], [8.444, 3.286, 17.716], [6.574, 5.797, 23.25], [2.45, 10.962, 20.584], [7.986, 11.045, 22.766], [-0.113, 5.798, 24.772], [5.323, 8.677, 17.401], [8.055, 0.703, 20.575], [-0.113, 2.296, 24.777], [5.143, 9.298, 24.776], [5.46, 11.046, 22.958], [3.986, 4.047, 24.348], [3.987, 5.36, 15.552], [-0.121, 2.774, 17.129], [5.462, 7.548, 22.964], [3.994, 11.045, 24.348], [0.21, 11.047, 22.962], [2.737, 11.044, 22.767], [1.439, 9.38, 21.203], [7.987, 7.548, 22.764], [4.62, 7.266, 19.859], [1.329, 9.298, 23.25], [1.323, 2.298, 23.251], [1.49, 2.319, 21.094], [2.817, 8.207, 15.056], [0.213, 7.549, 22.956], [2.679, 6.77, 17.502], [9.237, 4.046, 24.35], [-0.369, 8.096, 17.416], [6.578, 9.297, 23.251], [-0.107, 9.296, 24.773], [3.694, 9.724, 19.675], [5.805, 4.133, 15.718], [-0.819, 4.114, 19.138], [1.779, 4.461, 16.576], [3.911, 1.969, 20.246], [0.186, 5.206, 11.565], [7.882, 7.476, 17.022], [2.133, 7.524, 19.883], [9.668, 6.855, 13.109], [0.301, 8.528, 14.858], [8.731, 5.279, 16.877], [6.298, 10.698, 15.967], [9.175, 9.499, 20.037], [3.367, 10.73, 14.196], [-0.257, 1.899, 14.671], [6.313, 11.036, 19.227], [7.845, 0.542, 14.15], [2.213, 4.362, 12.239], [5.879, 5.98, 17.274], [8.17, 3.244, 15.569], [8.014, 9.711, 17.287]]}, "run_times": ["melt and quench of 2 cells with the learned potential PET-MAD, 64 runs (164 atoms): 3,180 to 7,196 s each on 4 vCPUs (AMD EPYC).", "r²SCAN relaxation in VASP, 128 runs (164 atoms): 1,221 to 12,076 s each on 16 vCPUs (AMD EPYC, Intel Xeon).", "HSE06 single point in VASP, 4 runs (164 atoms): 1,514 to 2,201 s each on 16 vCPUs (AMD EPYC)."]}